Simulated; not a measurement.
{"formula": "Ca2Ge7O16", "space_group": "P-4b2", "property": "Pockels effect", "method": {"name": "r²SCAN perturbation theory for χ⁽²⁾, the Raman tensors, the Born charges and the vibrations at Γ, in a clamped cell at 0 K and at low optical frequency", "program": "The DFT code, with our own scripts for combining those by Veithen, Gonze and Ghosez's formula", "known_error": "In our tests on ten bulk crystals with gaps over 1.5 eV in r²SCAN, a main entry was typically 16% from the measured one and 0.6 to 1.3 times it, but three or four times off against films of AlN and GaN, and other entries were rougher."}, "notes": ["r is in Voigt's notation, with x, y and z along a, b and c. Symmetry gives the entries that aren't listed, and all change sign in the inverted crystal.", "Each largest value is over all polarisations of the light and directions of the field. The field's sense, which isn't given, is the one that makes r positive, and its parts' signs follow that.", "A field E changes the refractive index n by −n³rE/2.", "The remaining notes are on the crystal's structure and ground state.", "The gap in r²SCAN is typically 20 to 30% too narrow, by our tests."], "caution": "Some of these results are doubtful; see the notes after them.", "values": {"largest_r_pm_per_V": 0.29, "largest_n3r_pm_per_V": 1.77, "largest_n3r_over_the_permittivity_along_the_field_pm_per_V": 0.19, "of_the_largest_r": {"light_polarised": "along a", "field": "along c", "electrons_part_pm_per_V": 0.11, "ions_part_pm_per_V": 0.19, "clamped_permittivity_along_the_field": 9.4, "vibrations_that_give_most": [{"frequency_cm-1": 43, "part_pm_per_V": 0.35, "kinetic_energy": "41% on Ge, 31% on O and 28% on Ca"}, {"frequency_cm-1": 218, "part_pm_per_V": 0.21, "kinetic_energy": "75% on O and 15% on Ge"}]}, "r_pm_per_V": {"r13": 0.29, "r51": -0.17}, "electrons_parts_pm_per_V": {"r13": 0.11, "r51": 0.11}, "ions_parts_pm_per_V": {"r13": 0.19, "r51": -0.27}, "refractive_indices_for_light_polarised": {"across c": 1.817, "along c": 1.815}}, "structure": {"cell": {"a": 11.372, "c": 4.651}, "sites": [["Ca", "4g", 0.1648, 0.6648, 0], ["Ge", "2d", 0, 0.5, 0.5], ["Ge", "4g", 0.3664, 0.8664, 0], ["Ge", "8i", 0.0666, 0.1875, 0.4904], ["O", "8i", 0.001, 0.3833, 0.2519], ["O", "8i", 0.0279, 0.2806, 0.7759], ["O", "8i", 0.0678, 0.8598, 0.3387], ["O", "8i", 0.1698, 0.2343, 0.2311]], "relaxed_in": "r²SCAN", "starting_structure": "a measured one from the Crystallography Open Database"}, "ground_state": {"method": "r²SCAN", "program": "dft", "energy_above_hull_meV_per_atom": 2, "magnetic_order": "none"}, "notes_on_the_results": {"notes": ["The electrons' response keeps r²SCAN's own gap, which is about 3.9 eV on its k-mesh, though a mesh can miss the band edges. The cell is clamped, as above its acoustic resonances, so the part that a piezoelectric strain adds is left out.", "An error of 0.06 eV/Å² in the force constants could change the largest r by up to about 0.11 pm/V.", "The product n³r is largest for about the same light and field as r.", "The ratio of n³r to the clamped permittivity along the field is largest for about the same light and field as r."]}, "run_times": {"this_property": ["r²SCAN DFPT Raman tensors and χ⁽²⁾ with their ground state (50 atoms, 6 k-points, 24-point k-mesh for the density and further k-points of its own for the field's response): 6.3 min on 16 vCPUs (AMD EPYC).", "r²SCAN DFPT Γ-point phonons, permittivity and Born charges with their ground state (50 atoms, 16 k-points, further k-points of its own for the field's response): 3.5 min on 16 vCPUs (AMD EPYC).", "Together these used 2.6 vCPU-hours."]}}